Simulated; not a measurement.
{"material": "Ag(001) on Mo₂C(110) (ζ-Fe₂N structure)", "family": "metal films on conducting carbides and nitrides", "design": {"metal": "Ag(001)", "substrate": "Mo2C(110)"}, "interface": "Ag(001) on Mo₂C(110) (ζ-Fe₂N structure)", "metal_structure": "fcc", "model": "A clean film on a clean face, at 0 K. It is strained to a common cell with at least six of its atoms to a layer, and never to a smaller one or a multiple of that, even where the two lattices match, so it usually meets the face at many different sites. The work of adhesion is the work to part them, or twice the metal's surface energy if that is less. The contact angle follows from it by the Young–Dupré equation.", "method": "r²SCAN+rVV10 with PAW at 450 eV, in the DFT code. The learned potential PET-MAD searched for the face's reconstruction and the film's placing, and DFT relaxed the lowest that it found, with the ceramic's lower half held and the film's outer layers rigid. There is no dipole correction. Each material's crystal and surface energy, and an insulator's band edges, were calculated once beforehand, and aren't among this design's timed runs.", "check_against_measurements": {"summary": "The work of adhesion was compared with published wetting, mostly read at second hand (Samsonov 1980, Xiao 1996, Nicholas 1998, Frage 2002, and others). Nearly all is of liquid drops, whose works were divided by 0.78, the median ratio of the liquids' measured tensions to the calculated surface energies. Only six pairs on these crystals were scored, too few for a verdict. Changes between Ag, Cu, Co and Ni on TiN were 0.89 J/m² off, against 1.68 for predicting none. The one change of substrate was 2.7 J/m² off, against a single doubtful angle for Co on ZrN, so the least change is supported only for a change of metal. On TiN and TiC, Ag, Cu, Co and Sn came out 0.5 to 1.2 J/m² too high. Pairs that reacted in the laboratory or were disputed were left out, though some are allowed here, such as Co on TiC. The angle was not scored, and the height is unchecked. Those six are all on the rock salt structure. Two that were found later, Cu on Mo₂C and Ag on Ti₂SnC, were missed by 0.1 and 0.2 J/m². The second was calculated to wet fully, so its value is just twice silver's surface energy. The other structures are unchecked, as are films of Sb, Bi and compounds.", "properties": {"work of adhesion": {"bar": "missed, with an error in a change of 1.30 J/m² where at most 0.45 was allowed, on 4 independent changes where 8 were needed", "least_change_taken_as_resolved": "1.5 J/m²"}}}, "caution": "Some of these results are doubtful; see the notes after them.", "work_of_adhesion_J_per_m2": 2.48, "work_to_part_J_per_m2": 2.48, "work_to_part_before_sides_relax_J_per_m2": 2.96, "work_to_part_by_PET_MAD_J_per_m2": 1.92, "given_back_as_sides_relax_J_per_m2": {"film": 0.33, "ceramic": 0.15}, "contact_angle_degrees": 23, "metal_surface_energy_J_per_m2": 1.29, "ceramic_surface_energy_mean_of_both_faces_J_per_m2": 3.33, "first_layer_above_highest_ceramic_atom_angstrom": 1.85, "first_layer_to_nearest_ceramic_atom": {"Ag–Mo": {"least_angstrom": 2.58, "mean_angstrom": 2.8, "film_atoms": 14, "film_atoms_near_the_least": 12, "near_means_within_angstrom": 0.35}, "Ag–C": {"least_angstrom": 2.33, "mean_angstrom": 3.19, "film_atoms": 14, "film_atoms_near_the_least": 4, "near_means_within_angstrom": 0.35}}, "in_the_top_angstrom_of_a_cell_of_the_bare_face": "4 Mo and 2 C", "area_angstrom2": 119.5, "film_principal_strains": [0.0679, -0.0375], "angle_as_laid_between_film_shortest_in_plane_bond_and_face_shortest_repeat_degrees": 10.4, "k_mesh": [3, 2, 1], "crystals": ["Mo₂C is indexed in Pbcn, with a = 4.718 Å, b = 6.040 Å, c = 5.197 Å, as DFT relaxed it. It started from the Materials Project's entry mp-1552, which PET-MAD relaxed first."], "structure_relaxed_by_PET_MAD": {"cell_angstrom": [[-7.664, 5.197, 0.0], [-7.664, -10.395, 0.0], [0.0, 0.0, 29.121]], "elements": ["Mo", "Mo", "Mo", "Mo", "Mo", "Mo", "Mo", "Mo", "Mo", "Mo", "Mo", "Mo", "C", "C", "C", "C", "C", "C", "C", "C", "C", "C", "C", "C", "Mo", "Mo", "Mo", "Mo", "Mo", "Mo", "Mo", "Mo", "Mo", "Mo", "Mo", "Mo", "Mo", "Mo", "Mo", "Mo", "Mo", "Mo", "Mo", "Mo", "Mo", "Mo", "Mo", "Mo", "C", "C", "C", "C", "C", "C", "C", "C", "C", "C", "C", "C", "Mo", "Mo", "Mo", "Mo", "Mo", "Mo", "Mo", "Mo", "Mo", "Mo", "Mo", "Mo", "Mo", "Mo", "Mo", "Mo", "Mo", "Mo", "Mo", "Mo", "Mo", "Mo", "Mo", "Mo", "C", "C", "C", "C", "C", "C", "C", "C", "C", "C", "C", "C", "Mo", "Mo", "Mo", "Mo", "Mo", "Mo", "Mo", "Mo", "Mo", "Mo", "Mo", "Mo", "Ag", "Ag", "Ag", "Ag", "Ag", "Ag", "Ag", "Ag", "Ag", "Ag", "Ag", "Ag", "Ag", "Ag", "Ag", "Ag", "Ag", "Ag", "Ag", "Ag", "Ag", "Ag", "Ag", "Ag", "Ag", "Ag", "Ag", "Ag", "Ag", "Ag", "Ag", "Ag", "Ag", "Ag", "Ag", "Ag", "Ag", "Ag", "Ag", "Ag", "Ag", "Ag", "Ag", "Ag", "Ag", "Ag", "Ag", "Ag", "Ag", "Ag", "Ag", "Ag", "Ag", "Ag", "Ag", "Ag"], "positions_angstrom": [[-11.03, -2.988, 5.5], [-3.366, 2.209, 5.5], [-3.366, -2.988, 5.5], [-14.864, -4.809, 5.5], [-7.199, 0.388, 5.5], [-7.199, -4.809, 5.5], [-8.489, -2.085, 6.356], [-8.489, -7.283, 6.356], [-8.489, 3.112, 6.356], [-4.656, -5.712, 6.356], [-12.32, -5.712, 6.356], [-4.656, -0.514, 6.356], [-10.36, -1.188, 5.951], [-10.36, -6.386, 5.951], [-2.696, -1.188, 5.951], [-6.528, -6.607, 5.952], [-6.528, 3.788, 5.952], [-6.528, -1.41, 5.952], [-7.717, -3.892, 7.166], [-7.717, -9.089, 7.166], [-7.717, 1.306, 7.166], [-11.549, -3.905, 7.166], [-3.885, 1.293, 7.166], [-3.885, -3.905, 7.166], [-9.634, -4.823, 7.127], [-1.97, 0.374, 7.127], [-9.634, 0.374, 7.127], [-13.467, -2.974, 7.127], [-5.802, 2.224, 7.127], [-5.802, -2.974, 7.127], [-6.932, -5.63, 8.102], [-14.597, -5.63, 8.102], [-6.932, -0.432, 8.102], [-10.766, -2.167, 8.102], [-10.766, -7.365, 8.102], [-3.101, -2.167, 8.102], [-8.235, -2.992, 8.992], [-8.235, -8.189, 8.992], [-8.235, 2.206, 8.992], [-12.068, -4.805, 8.992], [-4.404, 0.393, 8.992], [-4.404, -4.805, 8.992], [-5.556, -7.382, 9.909], [-5.556, 3.013, 9.909], [-5.556, -2.185, 9.909], [-9.388, -0.414, 9.909], [-9.388, -5.612, 9.909], [-1.724, -0.414, 9.909], [-7.485, -6.497, 9.95], [-7.485, 3.898, 9.95], [-7.485, -1.299, 9.95], [-11.317, -1.299, 9.95], [-11.317, -6.497, 9.95], [-3.652, -1.299, 9.95], [-12.482, -3.91, 10.85], [-4.821, 1.299, 10.865], [-4.815, -3.903, 10.849], [-8.654, -3.899, 10.864], [-8.653, -9.093, 10.848], [-8.641, 1.309, 10.843], [-14.407, -4.798, 10.917], [-6.736, 0.399, 10.922], [-6.745, -4.792, 10.891], [-10.576, -3.004, 10.913], [-10.579, -8.198, 10.912], [-2.904, -3.008, 10.881], [-11.734, -0.404, 11.797], [-11.73, -5.594, 11.84], [-4.081, -0.402, 11.814], [-7.9, -2.203, 11.818], [-7.906, -7.407, 11.809], [-7.898, 3.002, 11.818], [-12.962, -3.046, 12.715], [-5.297, 2.182, 12.736], [-5.316, -3.01, 12.686], [-9.168, -4.768, 12.726], [-1.474, 0.424, 12.709], [-9.117, 0.412, 12.684], [-6.458, -5.588, 13.615], [-14.123, -5.569, 13.709], [-6.456, -0.368, 13.712], [-10.287, -2.23, 13.696], [-10.294, -7.428, 13.71], [-2.627, -2.211, 13.611], [-12.199, -1.313, 13.66], [-12.204, -6.471, 13.712], [-4.558, -1.292, 13.697], [-8.368, -1.32, 13.677], [-8.389, -6.519, 13.661], [-8.364, 3.906, 13.686], [-9.546, -3.812, 14.787], [-9.544, -9.04, 14.729], [-9.547, 1.406, 14.666], [-13.373, -3.955, 14.731], [-5.72, 1.249, 14.77], [-5.711, -3.997, 14.654], [-7.584, -3.086, 14.535], [-7.612, -8.295, 14.513], [-7.593, 2.12, 14.51], [-11.426, -4.705, 14.601], [-3.778, 0.488, 14.521], [-3.739, -4.717, 14.442], [-8.895, -0.314, 15.361], [-8.687, -5.511, 15.387], [-1.387, -0.446, 15.404], [-12.857, -2.162, 15.379], [-4.931, 2.97, 15.453], [-4.861, -2.377, 15.387], [-14.55, 3.509, 17.09], [-10.907, 3.602, 17.422], [-8.111, 2.79, 17.361], [-13.659, 6.074, 17.101], [-14.328, 0.782, 17.17], [-11.548, 0.432, 17.338], [-16.571, 5.11, 17.985], [-18.07, -1.081, 17.344], [-15.025, -1.91, 17.359], [-12.106, -2.444, 17.861], [-17.106, 2.064, 17.25], [-10.748, 6.457, 17.344], [-15.596, -4.606, 17.631], [-20.591, 0.063, 17.274], [-14.873, 6.311, 19.598], [-12.323, 5.178, 19.431], [-9.544, 4.691, 19.572], [-6.791, 4.005, 19.51], [-15.558, 3.018, 19.596], [-12.856, 2.327, 19.213], [-10.106, 1.82, 19.533], [-18.83, 0.741, 19.506], [-16.123, 0.124, 19.297], [-13.382, -0.535, 19.518], [-10.603, -1.282, 19.692], [-19.638, -2.295, 19.279], [-16.789, -2.715, 19.483], [-13.955, -3.504, 19.6], [-13.922, 4.276, 21.584], [-11.185, 3.534, 21.584], [-8.448, 2.791, 21.584], [-13.375, 7.246, 21.584], [-14.47, 1.306, 21.584], [-11.733, 0.564, 21.584], [-16.66, 5.019, 21.584], [-17.755, -0.921, 21.584], [-15.017, -1.664, 21.584], [-12.28, -2.406, 21.584], [-17.207, 2.049, 21.584], [-10.638, 6.504, 21.584], [-15.565, -4.634, 21.584], [-20.492, -0.179, 21.584], [-15.018, 6.132, 23.621], [-12.28, 5.39, 23.621], [-9.543, 4.648, 23.621], [-6.806, 3.905, 23.621], [-15.565, 3.162, 23.621], [-12.828, 2.42, 23.621], [-10.09, 1.678, 23.621], [-18.85, 0.935, 23.621], [-16.112, 0.192, 23.621], [-13.375, -0.55, 23.621], [-10.638, -1.292, 23.621], [-19.397, -2.035, 23.621], [-16.66, -2.778, 23.621], [-13.922, -3.52, 23.621]]}, "structure_relaxed_by_DFT": {"cell_angstrom": [[-7.664, 5.197, 0.0], [-7.664, -10.395, 0.0], [0.0, 0.0, 29.121]], "elements": ["Mo", "Mo", "Mo", "Mo", "Mo", "Mo", "Mo", "Mo", "Mo", "Mo", "Mo", "Mo", "C", "C", "C", "C", "C", "C", "C", "C", "C", "C", "C", "C", "Mo", "Mo", "Mo", "Mo", "Mo", "Mo", "Mo", "Mo", "Mo", "Mo", "Mo", "Mo", "Mo", "Mo", "Mo", "Mo", "Mo", "Mo", "Mo", "Mo", "Mo", "Mo", "Mo", "Mo", "C", "C", "C", "C", "C", "C", "C", "C", "C", "C", "C", "C", "Mo", "Mo", "Mo", "Mo", "Mo", "Mo", "Mo", "Mo", "Mo", "Mo", "Mo", "Mo", "Mo", "Mo", "Mo", "Mo", "Mo", "Mo", "Mo", "Mo", "Mo", "Mo", "Mo", "Mo", "C", "C", "C", "C", "C", "C", "C", "C", "C", "C", "C", "C", "Mo", "Mo", "Mo", "Mo", "Mo", "Mo", "Mo", "Mo", "Mo", "Mo", "Mo", "Mo", "Ag", "Ag", "Ag", "Ag", "Ag", "Ag", "Ag", "Ag", "Ag", "Ag", "Ag", "Ag", "Ag", "Ag", "Ag", "Ag", "Ag", "Ag", "Ag", "Ag", "Ag", "Ag", "Ag", "Ag", "Ag", "Ag", "Ag", "Ag", "Ag", "Ag", "Ag", "Ag", "Ag", "Ag", "Ag", "Ag", "Ag", "Ag", "Ag", "Ag", "Ag", "Ag", "Ag", "Ag", "Ag", "Ag", "Ag", "Ag", "Ag", "Ag", "Ag", "Ag", "Ag", "Ag", "Ag", "Ag"], "positions_angstrom": [[-11.03, -2.988, 5.5], [-3.366, 2.209, 5.5], [-3.366, -2.988, 5.5], [-14.864, -4.809, 5.5], [-7.199, 0.388, 5.5], [-7.199, -4.809, 5.5], [-8.489, -2.085, 6.356], [-8.489, -7.283, 6.356], [-8.489, 3.112, 6.356], [-4.656, -5.712, 6.356], [-12.32, -5.712, 6.356], [-4.656, -0.514, 6.356], [-10.36, -1.188, 5.951], [-10.36, -6.386, 5.951], [-2.696, -1.188, 5.951], [-6.528, -6.607, 5.952], [-6.528, 3.788, 5.952], [-6.528, -1.41, 5.952], [-7.717, -3.892, 7.166], [-7.717, -9.089, 7.166], [-7.717, 1.306, 7.166], [-11.549, -3.905, 7.166], [-3.885, 1.293, 7.166], [-3.885, -3.905, 7.166], [-9.634, -4.823, 7.127], [-1.97, 0.374, 7.127], [-9.634, 0.374, 7.127], [-13.467, -2.974, 7.127], [-5.802, 2.224, 7.127], [-5.802, -2.974, 7.127], [-6.932, -5.63, 8.102], [-14.597, -5.63, 8.102], [-6.932, -0.432, 8.102], [-10.766, -2.167, 8.102], [-10.766, -7.365, 8.102], [-3.101, -2.167, 8.102], [-8.235, -2.992, 8.992], [-8.235, -8.189, 8.992], [-8.235, 2.206, 8.992], [-12.068, -4.805, 8.992], [-4.404, 0.393, 8.992], [-4.404, -4.805, 8.992], [-5.556, -7.382, 9.909], [-5.556, 3.013, 9.909], [-5.556, -2.185, 9.909], [-9.388, -0.414, 9.909], [-9.388, -5.612, 9.909], [-1.724, -0.414, 9.909], [-7.485, -6.497, 9.95], [-7.485, 3.898, 9.95], [-7.485, -1.299, 9.95], [-11.317, -1.299, 9.95], [-11.317, -6.497, 9.95], [-3.652, -1.299, 9.95], [-12.474, -3.914, 10.867], [-4.81, 1.292, 10.877], [-4.809, -3.905, 10.862], [-8.645, -3.892, 10.873], [-8.642, -9.088, 10.863], [-8.634, 1.309, 10.853], [-14.409, -4.782, 10.889], [-6.736, 0.412, 10.896], [-6.744, -4.778, 10.873], [-10.581, -3.021, 10.888], [-10.579, -8.213, 10.892], [-2.908, -3.02, 10.87], [-11.729, -0.412, 11.793], [-11.74, -5.615, 11.832], [-4.081, -0.417, 11.819], [-7.905, -2.19, 11.812], [-7.901, -7.392, 11.812], [-7.89, 3.001, 11.808], [-13.028, -3.022, 12.698], [-5.341, 2.193, 12.722], [-5.366, -2.988, 12.678], [-9.199, -4.802, 12.699], [-1.532, 0.408, 12.699], [-9.164, 0.399, 12.677], [-6.498, -5.566, 13.583], [-14.176, -5.563, 13.675], [-6.512, -0.376, 13.698], [-10.348, -2.248, 13.652], [-10.345, -7.439, 13.672], [-2.666, -2.246, 13.587], [-12.253, -1.29, 13.625], [-12.253, -6.474, 13.7], [-4.589, -1.293, 13.69], [-8.422, -1.333, 13.666], [-8.42, -6.533, 13.663], [-8.416, 3.876, 13.637], [-9.595, -3.869, 14.71], [-9.61, -9.063, 14.7], [-9.602, 1.366, 14.661], [-13.421, -3.938, 14.716], [-5.758, 1.288, 14.72], [-5.772, -3.972, 14.654], [-7.654, -3.096, 14.523], [-7.668, -8.306, 14.558], [-7.663, 2.119, 14.509], [-11.487, -4.723, 14.588], [-3.828, 0.467, 14.547], [-3.815, -4.707, 14.444], [-8.967, -0.37, 15.344], [-8.744, -5.552, 15.37], [-1.273, -0.424, 15.357], [-12.788, -2.18, 15.345], [-4.995, 3.01, 15.441], [-4.93, -2.336, 15.377], [-14.673, 3.468, 16.994], [-10.872, 3.73, 17.261], [-8.116, 2.77, 17.256], [-13.671, 5.966, 16.976], [-14.286, 0.764, 16.998], [-11.523, 0.489, 17.257], [-16.565, 5.144, 17.945], [-18.202, -0.983, 17.264], [-14.997, -1.867, 17.273], [-12.173, -2.345, 17.848], [-17.236, 2.158, 17.077], [-10.773, 6.582, 17.217], [-15.651, -4.507, 17.579], [-20.685, 0.196, 17.127], [-14.864, 6.372, 19.478], [-12.286, 5.282, 19.327], [-9.537, 4.718, 19.464], [-6.783, 4.044, 19.347], [-15.571, 3.027, 19.485], [-12.844, 2.444, 19.044], [-10.117, 1.893, 19.393], [-18.837, 0.82, 19.388], [-16.149, 0.18, 19.108], [-13.41, -0.416, 19.414], [-10.607, -1.226, 19.594], [-19.608, -2.21, 19.244], [-16.801, -2.636, 19.364], [-13.967, -3.472, 19.515], [-13.923, 4.323, 21.418], [-11.186, 3.58, 21.418], [-8.449, 2.838, 21.418], [-13.376, 7.293, 21.418], [-14.471, 1.353, 21.418], [-11.734, 0.61, 21.418], [-16.661, 5.065, 21.418], [-17.756, -0.875, 21.418], [-15.018, -1.617, 21.418], [-12.281, -2.36, 21.418], [-17.208, 2.095, 21.418], [-10.639, 6.55, 21.418], [-15.566, -4.587, 21.418], [-20.493, -0.132, 21.418], [-15.018, 6.179, 23.456], [-12.281, 5.437, 23.456], [-9.544, 4.694, 23.456], [-6.806, 3.952, 23.456], [-15.566, 3.209, 23.456], [-12.828, 2.467, 23.456], [-10.091, 1.724, 23.456], [-18.85, 0.982, 23.456], [-16.113, 0.239, 23.456], [-13.376, -0.503, 23.456], [-10.639, -1.246, 23.456], [-19.398, -1.988, 23.456], [-16.661, -2.731, 23.456], [-13.923, -3.473, 23.456]]}, "notes_on_the_results": {"warnings": ["The first layer's atoms have moved sideways against one another by 0.5 Å in rms, so that layer has turned or rearranged under the rest of the film, and the results are for that structure. In PET-MAD this placing takes 1.92 J/m² to part, against a median of 1.92 for all 16."]}, "run_times": ["search of a film's placings with PET-MAD (164 atoms): 109 s on 16 vCPUs (Intel Xeon).", "r²SCAN+rVV10 relaxation of a slab, 5 runs (56 to 164 atoms): 81 to 1,303 s each on 16 vCPUs (Intel Xeon)."]}